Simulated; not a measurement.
{"material": "amorphous SiO₂/largely crystalline HfO₂ with an oxide layer of 50% Gd and 50% Sm, at 3.6×10¹⁴ cations/cm²", "family": "thinner and thicker dipole layers between amorphous silica and largely crystalline hafnia", "design": {"dopant": "Sm", "codopant": "Gd", "share": 50, "cations": 4}, "added_cations_1e14_per_cm2": {"Gd": 1.81, "Sm": 1.81}, "method": "Learned potentials made this structure. NEP89 quenched the two films, and PET-MAD relaxed them, and then, with every mass set to 25 u, melted the middle of the stack at 5000 K, held it at 3200 K for 4.5 ps, cooled it to 1400 K in 9 ps and then to 100 K, and relaxed it. r²SCAN in VASP at 420 eV (PAW, Γ point, dipole correction) then relaxed it for up to 12 steps, towards 0.12 eV/Å. Atoms tagged 0 stayed where the potentials put them, and those tagged 2 moved as one body. A threshold shift is the vacuum step of a blank, which is the same stack with a layer of HfO₂, less this stack's. The learned potential is poor for open 4f shells, so it melted Y in place of Gd, and only the DFT relaxation tells the two apart. There Gd is trivalent, with its 4f electrons held in the core, so their levels are left out of the gap. The learned potential is poor for open 4f shells, so it melted Y in place of Sm, and only the DFT relaxation tells the two apart. There Sm is trivalent, with its 4f electrons held in the core, so their levels are left out of the gap. Our DFT code has no PAW file of Eu, Gd or Yb with 4f in the core, so VASP calculated these cells. The undoped ones are our DFT code's. The blank's layer has as many cations as this one. What HSE06 adds to the blank is taken from a blank with eight. No cell was tested for whether bonds still join the silica to the hafnia.", "check_against_measurements": "At this dose the method failed its check. With La, Al and Y, mean shifts from the blank were 0.165 V off, where predicting no shift gives 0.166, though the three came out in the measured order. From the stack with no layer, which wasn't the check's zero, they were 0.05 V off. The measured values were interpolated or scaled from other doses, and the other elements and quantities are unchecked at this one. Measured with Gd alone, in other stacks: about −0.35 V from a cap of unknown dose, though +0.11 V without the gate's silicon overlayer (Caraveo-Frescas et al., Applied Physics Letters, 2012). No measured shift was compared for Sm.", "limits": "There is no silicon channel, gate metal or fixed charge, and the layer was put at the interface by hand. The potentials have no explicit long-range electrostatics. PET-MAD's energies favour large dipoles more than r²SCAN's do, so it probably exaggerates differences between layers. The slab's free faces can set its gap. The melt's height is fixed by an assumed volume for each oxide, which the added thickness mostly repeats.", "note": "This is one small glass. Its step scatters from glass to glass by 0.6 to 1.2 V, depending on the layer, so only the mean of many is a prediction. A state's shares are of its weight inside VASP's PAW spheres, and another division would give other shares.", "caution": "Some of these results are doubtful; see the notes after them.", "zero_of_the_shifts": "The blank only adds HfO₂ to HfO₂, which should shift nothing, yet its vacuum step lies 0.21 ± 0.05 V from that of the stack with no layer, for an unknown cause. So the zero of these shifts is unsure by about that much, and those from the blank were mostly more negative than the measured ones.", "threshold_shift_of_all_cells_V": {"mean": -0.301, "standard_error": 0.076, "cells": 128, "mean_from_the_stack_with_no_layer": -0.088}, "r2SCAN": {"vacuum_step_hafnia_less_silica_eV": 0.972, "slab_gap_eV": 3.575, "highest_filled_state_shares": {"Si": 0.0, "O": 0.92, "Hf": 0.08, "Sm": 0.0, "Gd": 0.0}, "lowest_empty_state_shares": {"Si": 0.32, "O": 0.56, "Hf": 0.04, "Sm": 0.03, "Gd": 0.05}, "threshold_shift_V": -2.684, "largest_force_left_eV_per_angstrom": 0.405, "dopants": {"Gd": {"effective_coordination_number": 4.73, "oxygen_bond_angstrom": 2.262, "share_of_its_oxygens_on_Si": 0.12, "share_of_its_oxygens_on_Hf": 0.75}, "Sm": {"effective_coordination_number": 4.36, "oxygen_bond_angstrom": 2.29, "share_of_its_oxygens_on_Si": 0.36, "share_of_its_oxygens_on_Hf": 0.73}}, "Si_O_Si_bridges": 46, "oxygens_on_one_Si": 4, "O_O_bonds": 0}, "structure_from_the_learned_potentials": {"cell_angstrom": [10.5, 10.5, 29.0], "elements": "Si O Si O O O O Si Si Si O Si Si O O O O O Si O O O Si Si O O Si O O Si Si O Si O O O O O Si O O Si O O O O O Si Si O O O O Si Si O O O O O O Si Si O O O O Si O Si O O O Hf Hf O Hf Hf O Hf Hf O O O O O O O O O Hf Hf Hf O O O O O O O Hf Hf Hf Hf O O O O Hf O O O Hf O O Hf O O O O O Hf O O O O O Hf O O O O Hf O Hf Hf Hf Hf O O O O O Hf O O Sm O O O O Sm Gd Gd", "tags": "1111100100001101100111010101011000010011100001010010110000011100101110112221112112112111112221111212111212121111121222121121221211121111121112211111111111", "positions_angstrom": [[6.34, 6.838, 10.019], [6.698, 8.349, 10.387], [1.711, 4.426, 10.94], [3.458, 1.55, 12.51], [7.156, 0.419, 10.102], [4.228, 0.771, 6.404], [3.615, 0.023, 8.758], [10.096, 6.317, 10.505], [8.544, 1.323, 6.52], [1.654, 8.799, 7.024], [7.317, 7.693, 6.501], [6.32, 3.353, 6.556], [7.676, 4.569, 11.335], [7.219, 3.33, 10.398], [10.498, 6.438, 8.945], [6.668, 5.858, 11.285], [9.056, 5.107, 10.734], [3.289, 8.769, 6.855], [4.272, 9.977, 7.373], [7.849, 9.59, 12.278], [10.341, 9.31, 12.993], [8.114, 1.766, 14.242], [1.027, 1.058, 6.235], [5.869, 3.069, 9.55], [3.034, 5.487, 8.421], [4.86, 2.084, 10.342], [7.544, 6.204, 7.143], [9.524, 7.714, 11.095], [8.376, 9.32, 8.384], [4.892, 1.312, 11.758], [6.992, 2.792, 13.679], [3.107, 3.1, 7.53], [0.102, 6.146, 7.365], [7.594, 2.522, 5.971], [7.888, 10.376, 6.104], [5.852, 3.472, 14.6], [9.104, 5.886, 6.836], [1.35, 9.315, 8.566], [1.897, 1.606, 11.93], [9.615, 10.298, 10.478], [0.883, 5.761, 11.328], [2.081, 4.222, 8.065], [1.308, 1.248, 7.84], [0.946, 4.78, 7.058], [2.177, 1.953, 5.457], [1.452, 3.159, 11.884], [8.712, 1.345, 8.164], [6.656, 9.754, 11.119], [7.343, 9.203, 7.104], [6.665, 4.953, 6.563], [3.859, 7.199, 15.081], [1.139, 9.95, 5.977], [5.199, 10.216, 11.611], [4.0, 5.502, 9.694], [8.544, 0.18, 9.288], [5.803, 9.532, 7.496], [6.145, 2.661, 8.034], [0.892, 7.412, 6.715], [7.179, 6.339, 8.722], [7.763, 4.015, 12.852], [1.38, 3.823, 9.467], [0.869, 10.107, 13.996], [2.012, 0.276, 8.952], [4.918, 3.121, 5.719], [3.247, 4.953, 11.023], [10.025, 1.533, 5.875], [1.83, 0.842, 10.484], [9.406, 9.208, 11.709], [5.195, 4.502, 9.395], [3.613, 2.255, 6.23], [4.725, 6.927, 9.839], [1.85, 3.27, 14.727], [2.064, 9.649, 21.694], [9.07, 7.978, 22.825], [0.331, 5.541, 21.216], [7.489, 0.309, 16.444], [9.084, 2.658, 20.669], [0.381, 4.396, 18.045], [9.08, 4.552, 21.722], [3.808, 4.604, 18.038], [5.528, 7.65, 18.94], [7.321, 6.733, 22.952], [3.876, 3.626, 20.074], [7.523, 1.087, 20.323], [5.568, 1.586, 22.399], [0.3, 6.893, 14.63], [7.302, 6.19, 19.279], [3.728, 0.712, 16.385], [9.288, 7.316, 17.398], [2.079, 5.998, 17.409], [3.811, 0.25, 22.232], [7.312, 0.25, 22.243], [5.568, 7.986, 22.818], [3.871, 4.47, 15.99], [3.791, 1.084, 20.402], [0.205, 0.054, 15.406], [3.766, 8.719, 19.391], [3.823, 9.172, 23.535], [7.94, 8.155, 14.888], [9.071, 1.582, 22.415], [9.136, 6.696, 15.589], [3.847, 0.069, 18.409], [3.756, 9.163, 15.529], [3.831, 5.545, 21.215], [3.823, 6.189, 19.302], [2.07, 1.586, 22.397], [0.32, 6.139, 19.257], [2.059, 7.079, 21.018], [7.272, 4.721, 17.943], [5.425, 9.281, 17.592], [9.194, 10.12, 18.366], [5.457, 9.812, 14.582], [0.537, 0.087, 17.637], [5.581, 4.558, 21.712], [2.346, 9.531, 14.164], [0.31, 0.248, 22.242], [5.561, 7.078, 21.012], [3.82, 6.731, 22.955], [7.628, 5.31, 15.999], [0.316, 9.168, 23.543], [2.407, 9.073, 17.201], [7.126, 0.021, 18.351], [7.31, 9.171, 23.543], [2.164, 3.478, 18.3], [2.08, 4.556, 21.713], [0.321, 6.727, 22.961], [7.278, 3.623, 20.186], [7.336, 5.542, 21.214], [0.33, 3.662, 20.112], [5.537, 1.208, 18.749], [8.966, 3.793, 18.33], [5.57, 9.651, 21.683], [7.36, 10.045, 14.71], [7.252, 8.745, 19.324], [2.016, 2.381, 20.339], [9.238, 8.106, 19.17], [5.566, 2.543, 20.487], [2.067, 7.981, 22.823], [6.083, 1.87, 12.659], [10.411, 4.68, 16.084], [0.19, 1.249, 20.46], [9.073, 7.075, 21.017], [9.064, 9.645, 21.697], [2.114, 7.557, 18.845], [0.129, 2.001, 17.216], [5.493, 6.291, 17.405], [5.52, 5.767, 15.331], [0.958, 1.021, 13.104], [2.013, 0.875, 18.741], [5.611, 3.689, 18.05], [0.619, 8.844, 19.118], [10.369, 2.506, 15.213], [1.892, 5.6, 15.256], [3.793, 2.455, 15.114]]}, "structure_after_r2SCAN": {"cell_angstrom": [10.5, 10.5, 29.0], "elements": "Si O Si O O O O Si Si Si O Si Si O O O O O Si O O O Si Si O O Si O O Si Si O Si O O O O O Si O O Si O O O O O Si Si O O O O Si Si O O O O O O Si Si O O O O Si O Si O O O Hf Hf O Hf Hf O Hf Hf O O O O O O O O O Hf Hf Hf O O O O O O O Hf Hf Hf Hf O O O O Hf O O O Hf O O Hf O O O O O Hf O O O O O Hf O O O O Hf O Hf Hf Hf Hf O O O O O Hf O O Sm O O O O Sm Gd Gd", "tags": "1111100100001101100111010101011000010011100001010010110000011100101110112221112112112111112221111212111212121111121222121121221211121111121112211111111111", "positions_angstrom": [[6.356, 6.815, 10.045], [6.728, 8.314, 10.436], [1.7, 4.412, 10.931], [3.485, 1.588, 12.452], [7.15, 0.389, 10.081], [4.228, 0.771, 6.404], [3.615, 0.023, 8.758], [10.122, 6.343, 10.512], [8.544, 1.323, 6.52], [1.654, 8.799, 7.024], [7.317, 7.693, 6.501], [6.32, 3.353, 6.556], [7.733, 4.538, 11.307], [7.265, 3.328, 10.337], [10.498, 6.438, 8.945], [6.689, 5.805, 11.288], [9.087, 5.128, 10.703], [3.289, 8.769, 6.855], [4.272, 9.977, 7.373], [7.902, 9.614, 12.263], [10.427, 9.356, 12.949], [8.147, 1.669, 14.136], [1.027, 1.058, 6.235], [5.884, 3.066, 9.55], [3.034, 5.487, 8.421], [4.874, 2.055, 10.29], [7.544, 6.204, 7.143], [9.554, 7.738, 11.088], [8.376, 9.32, 8.384], [4.914, 1.3, 11.722], [7.066, 2.738, 13.602], [3.107, 3.1, 7.53], [0.102, 6.146, 7.365], [7.594, 2.522, 5.971], [7.888, 10.376, 6.104], [5.964, 3.49, 14.493], [9.104, 5.886, 6.836], [1.35, 9.315, 8.566], [1.914, 1.606, 11.93], [9.638, 10.318, 10.451], [0.916, 5.775, 11.309], [2.081, 4.222, 8.065], [1.308, 1.248, 7.84], [0.946, 4.78, 7.058], [2.177, 1.953, 5.457], [1.401, 3.137, 11.838], [8.712, 1.345, 8.164], [6.675, 9.738, 11.136], [7.343, 9.203, 7.104], [6.665, 4.953, 6.563], [3.976, 7.349, 15.034], [1.139, 9.95, 5.977], [5.208, 10.2, 11.593], [4.006, 5.493, 9.696], [8.544, 0.18, 9.288], [5.803, 9.532, 7.496], [6.145, 2.661, 8.034], [0.892, 7.412, 6.715], [7.179, 6.339, 8.722], [7.9, 3.94, 12.79], [1.366, 3.817, 9.45], [0.952, 10.1, 14.015], [2.012, 0.276, 8.952], [4.918, 3.121, 5.719], [3.253, 4.9, 11.005], [10.025, 1.533, 5.875], [1.828, 0.83, 10.48], [9.458, 9.239, 11.704], [5.203, 4.497, 9.388], [3.613, 2.255, 6.23], [4.738, 6.912, 9.865], [1.963, 3.432, 14.602], [2.178, 9.772, 21.538], [9.184, 8.1, 22.669], [0.445, 5.664, 21.06], [7.59, 0.296, 16.37], [9.2, 2.789, 20.522], [0.513, 4.487, 17.946], [9.194, 4.674, 21.566], [3.945, 4.745, 17.889], [5.613, 7.736, 18.783], [7.435, 6.855, 22.797], [3.98, 3.767, 19.934], [7.645, 1.221, 20.179], [5.682, 1.708, 22.243], [0.358, 7.036, 14.501], [7.441, 6.293, 19.127], [3.776, 0.811, 16.338], [9.395, 7.553, 17.237], [2.209, 6.125, 17.318], [3.925, 0.372, 22.076], [7.426, 0.372, 22.087], [5.682, 8.108, 22.662], [4.004, 4.609, 15.857], [3.909, 1.249, 20.28], [0.254, 0.031, 15.406], [3.879, 8.836, 19.309], [3.937, 9.294, 23.379], [7.848, 8.044, 14.767], [9.185, 1.704, 22.259], [9.254, 6.716, 15.526], [3.941, 0.17, 18.342], [3.916, 9.284, 15.55], [3.945, 5.667, 21.059], [3.943, 6.322, 19.157], [2.184, 1.708, 22.241], [0.398, 6.248, 19.101], [2.173, 7.201, 20.862], [7.376, 4.754, 17.874], [5.392, 9.305, 17.368], [9.297, 10.261, 18.325], [5.53, 9.974, 14.462], [0.65, 0.171, 17.592], [5.695, 4.681, 21.556], [2.446, 9.593, 14.173], [0.424, 0.37, 22.086], [5.675, 7.2, 20.856], [3.934, 6.853, 22.8], [7.804, 5.302, 15.953], [0.43, 9.29, 23.387], [2.479, 9.177, 17.149], [7.253, 0.122, 18.281], [7.424, 9.293, 23.387], [2.305, 3.592, 18.119], [2.194, 4.678, 21.557], [0.435, 6.849, 22.806], [7.383, 3.751, 20.033], [7.45, 5.664, 21.058], [0.464, 3.784, 19.975], [5.646, 1.254, 18.64], [9.099, 3.851, 18.229], [5.684, 9.773, 21.527], [7.428, 10.012, 14.667], [7.314, 8.846, 19.146], [2.135, 2.5, 20.234], [9.332, 8.237, 19.05], [5.659, 2.676, 20.345], [2.181, 8.104, 22.667], [6.134, 1.9, 12.538], [10.522, 4.852, 16.005], [0.301, 1.386, 20.325], [9.187, 7.197, 20.861], [9.178, 9.768, 21.541], [2.22, 7.686, 18.739], [0.265, 2.086, 17.113], [5.63, 6.316, 17.295], [5.733, 5.911, 15.141], [1.014, 1.042, 13.135], [2.125, 0.979, 18.664], [5.7, 3.745, 17.942], [0.707, 8.948, 19.039], [10.44, 2.618, 15.094], [2.033, 5.795, 15.149], [3.893, 2.555, 15.063]]}, "notes_on_the_results": {"known_limit": "Where our DFT code holds a lanthanide's 4f shell in the core, it uses pslibrary's PAW files with an added f projector. That projector was set by agreement with VASP, so a repeat in VASP isn't wholly independent. "}, "run_times": ["melt and quench of 2 cells with the learned potential PET-MAD, 64 runs (154 atoms): 2,703 to 4,880 s each on 4 vCPUs (AMD EPYC).", "r²SCAN relaxation in VASP, 128 runs (154 atoms): 825 to 3,685 s each on 16 vCPUs (AMD EPYC, Intel Xeon).", "HSE06 single point in VASP, 4 runs (154 atoms): 1,452 to 1,565 s each on 16 vCPUs (AMD EPYC)."]}